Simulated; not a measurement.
{"formula": "CsAlP2Se6S", "space_group": "C2", "property": "refractive index and optical absorption", "method": {"name": "r²SCAN+rVV10 by independent particles, moved to HSE06's gap, without excitons, local fields, phonons or spin–orbit coupling", "program": "dft", "known_error": "In our tests on 54 crystals with direct gaps over 1.2 eV, it missed the refractive index measured below the gap by 3% on average, while Abbe numbers were about a quarter too high, and absorption near the edge was often only half the measured."}, "notes": ["Local fields, which are strong in a molecule or a molecular ion, would lower the index most along its bonds, and can halve the birefringence.", "The onsets share the error of HSE06's gap. In our tests on 150 semiconductors to which it gave 1 to 4 eV, HSE06 missed the measured gap by 0.3 eV on average, and was up to about 1 eV too narrow in ionic ones.", "The remaining notes are on the crystal's structure and ground state.", "The gap in r²SCAN+rVV10 is typically 20 to 30% too narrow, by our tests."], "structure": {"cell": {"a": 8.957, "b": 10.171, "c": 6.819, "beta": 98.35}, "sites": [["Cs", "2a", 0, 0, 0], ["Al", "2b", 0, 0.5657, 0.5], ["P", "4c", 0.1961, 0.2173, 0.5725], ["Se", "4c", 0.1409, 0.3927, 0.7307], ["Se", "4c", 0.1599, 0.5881, 0.2239], ["Se", "4c", 0.1847, 0.7367, 0.6838], ["S", "2b", 0, 0.0945, 0.5]], "relaxed_in": "r²SCAN+rVV10", "starting_structure": "a calculated one from the Open Quantum Materials Database"}, "values": {"refractive_index_at_long_wavelengths": 2.4, "electronic_permittivity": 5.78, "refractive_index_at_589_nm": 2.6, "refractive_index_at_589_nm_by_polarisation": {"nearly perpendicular to the ab plane": 2.44, "along b": 2.61, "at 7° from a": 2.73}, "birefringence_at_long_wavelengths": 0.193, "birefringence_at_589_nm": 0.291, "abbe_number": null, "onset_of_direct_absorption_at_1_per_μm_eV": 2.71, "onset_above_band_gap_eV": 0.2, "onset_of_direct_absorption_at_10_per_μm_eV": 2.98, "direct_absorption_at_589_nm_per_μm": 0, "efficiency_of_an_ideal_solar_cell_0.5_μm_thick_by_direct_absorption_percent": 9.5}, "ground_state": {"method": "r²SCAN+rVV10", "program": "dft", "energy_above_hull_meV_per_atom": 7, "magnetic_order": "none"}, "notes_on_the_results": {"notes": ["Every transition is moved up by 0.59 eV, which makes the least direct gap 2.53 eV, as in HSE06. The band gap in HSE06 is 2.51 eV, and without phonons nothing is absorbed between the two.", "The transition across r²SCAN+rVV10's least direct gap, at Γ, is weak: its Kane energy 2|p|²/m is 0.58 eV, as a mean over polarisations. The first transition at that point whose mean Kane energy is 1 eV or more lies 0.46 eV higher.", "Some polarisation reaches 1 per μm at 2.53 eV, and at 2.77 eV all of them do, a spread of 0.24 eV. The first polarisation lies nearly perpendicular to the bc plane and the last along b, 90° apart. In between, the strongest absorption falls back to 1.9 per μm, at 2.73 eV.", "Up to 10 eV, the mean ε₂, smoothed by 0.1 eV, has peaks of 6.8 at 5.3 eV and 7.8 at 8.0 eV.", "The mean index rises by 0.2330 from 656 to 486 nm, for an Abbe number of 6.9, which doesn't count, since the crystal absorbs at or near those wavelengths.", "Sunlight (AM1.5G) offers 6.1 mA/cm² above the band gap of 2.51 eV, of which a film 500 nm thick on a mirror, with no reflection at its front, absorbs 4.7. With only the radiative loss of a perfect absorber with that gap, a film's efficiency would be 9.5%."]}, "run_times": {"this_property": ["HSE06 single point with band energies (11 atoms, 45 k-points, bands at 6 k-points): 27 s on 16 vCPUs (Intel Xeon).", "r²SCAN+rVV10 single point with independent-particle optics (11 atoms, 60 k-points, 117 bands, k·p interpolation between the k-points): 55 s on 4 vCPUs (AMD EPYC).", "r²SCAN+rVV10 single point with independent-particle optics (11 atoms, 60 k-points, 1 k-point for the optics, 21 empty bands): 38 s on 4 vCPUs (AMD EPYC).", "Together these used 13 vCPU-minutes."]}}